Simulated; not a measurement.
{"formula": "LiYZnP2", "space_group": "P3m1", "property": "effective masses", "method": {"name": "r²SCAN without spin–orbit coupling or phonons, as the bare bands' conductivity masses, averaged over each edge's carriers at 300 K", "program": "The DFT code and BoltzTraP2 26.3.1", "known_error": "In our tests against HSE06 with spin–orbit coupling, r²SCAN's mean masses were 8% off for the electrons of 12 semiconductors and 13% off for the holes of nine, which were mostly too light."}, "notes": ["A carrier's mass is the harmonic mean over directions.", "The distance to the next band is the least at one k-point, among the states within 0.1 eV of the edge.", "Spin–orbit coupling splits a degenerate valence top, and can make the holes' density-of-states mass lighter."], "structure": {"cell": {"a": 4.027, "c": 6.579}, "sites": [["Li", "1a", 0, 0, 0], ["Y", "1b", "1/3", "2/3", 0.3602], ["Zn", "1c", "2/3", "1/3", 0.7536], ["P", "1a", 0, 0, 0.6219], ["P", "1c", "2/3", "1/3", 0.1213]], "relaxed_in": "r²SCAN", "starting_structure": "a calculated one, made by putting other elements into a structure from the Materials Project or the Crystallography Open Database and relaxing it with the learned potential PET-OMat"}, "values": {"electron_mass_mₑ": 0.5, "electron_masses_by_direction_mₑ": {"in the ab plane": 0.38, "along c": 1.2}, "electron_density_of_states_mass_mₑ": 1.5, "effective_density_of_conduction_states_at_300_K_per_cm3": 4.8e+19, "conduction_bottom_at": "L", "distance_to_the_next_conduction_band_eV": 1.63, "hole_mass_mₑ": 0.32, "hole_masses_by_direction_mₑ": {"in the ab plane": 0.27, "along c": 0.54}, "hole_density_of_states_mass_mₑ": 0.61, "effective_density_of_valence_states_at_300_K_per_cm3": 1.2e+19, "valence_top_at": "Γ", "distance_to_the_next_valence_band_eV": 0.0}, "ground_state": {"method": "r²SCAN", "program": "dft", "energy_above_hull_meV_per_atom": 31, "magnetic_order": "none"}, "notes_on_the_results": {"notes": ["Two bands meet at the valence top, to within 5 meV.", "The remaining notes are on the crystal's structure and ground state.", "At its size, the gap in r²SCAN is typically 20 to 40% too narrow, by our tests, and can be under half the real one."]}, "run_times": {"this_property": ["r²SCAN single point with band energies, 5 runs (5 atoms, 288 k-points): from 9 s (bands at 80 k-points) to 20 s (bands at 267 k-points) on 4 vCPUs (Intel Xeon), summing to 75 s.", "BoltzTraP2, band interpolation and Boltzmann transport (5 atoms, 4 bands, 553 irreducible k-points): 15 s on 4 vCPUs (Intel Xeon).", "Together these used 6.0 vCPU-minutes."]}}